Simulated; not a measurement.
{"formula": "NaU3O8", "space_group": "P-62m", "property": "electric field gradients and quadrupole couplings", "method": {"name": "r²SCAN+U (U = 1 eV on uranium)", "program": "dft", "known_error": "In our tests on 74 crystals, none a known magnet or with a U, 83 quadrupole couplings lay typically 10% from the measured ones, but small ones can be far off, and in four salts with nearly degenerate d orbitals Fe's Mössbauer splittings were mostly 1.6 to 3 times too large."}, "notes": ["The gradients are for atoms at rest. Vzz is the tensor's principal value of largest size. A coupling is the size of eQVzz/h, for the isotope's tabulated quadrupole moment Q (Stone, IAEA, INDC(NDS)-0833, 2021). A site's number counts its element's sites in the structure's order.", "Spin–orbit coupling is left out, which can move the gradients at and beside U. In our tests it moved some heavy elements' by next to nothing, and Bi's in Bi₂Se₃ by over half.", "The gradients are those of the magnetic state, whose order, uneven filling of the orbitals or slight distortion can give a site a gradient or an asymmetry that the structure's symmetry forbids. Where it makes a site's atoms differ, the largest is given. An NQR line leaves out the hyperfine field of that order, which would split it.", "The remaining notes are on the crystal's structure and ground state.", "The ground state's moments on uranium are the spins alone, without the orbital moments that spin–orbit coupling brings. The real moments on uranium, and their order, may be quite different, or they may vanish.", "In our tests on UO₂, CeO₂ and CeF₃, the gap in r²SCAN+U was about 1 to 3 eV too narrow (against the measured gaps in Chen and Kaltsoyannis, J. Phys. Chem. C 126, 11426, 2022; Lukens et al., Chemical Science, 2023; and Itoh et al., Journal of Luminescence, 2009).", "With spin–orbit coupling a gap in r²SCAN+U is usually too narrow, so it needn't be nearer the real one than the gap without.", "r²SCAN+U can choose the wrong magnetic order, or give one to a crystal that really has none."], "caution": "Some of these results are doubtful; see the notes after them.", "values": {"sites": {"Na": {"Vzz_1e21_V_per_m2": 0.84, "asymmetry": 0.0, "Vzz_axis": "along c", "isotope": "23Na", "quadrupole_coupling_size_MHz": 2.12, "highest_NQR_line_MHz": 1.06}, "U": {"Vzz_1e21_V_per_m2": null}, "O1": {"Vzz_1e21_V_per_m2": -1.66, "asymmetry": 0.02, "isotope": "17O", "quadrupole_coupling_size_MHz": 1.03, "highest_NQR_line_MHz": 0.308}, "O2": {"Vzz_1e21_V_per_m2": 2.65, "asymmetry": 0.61, "isotope": "17O", "quadrupole_coupling_size_MHz": 1.64, "highest_NQR_line_MHz": 0.463}, "O3": {"Vzz_1e21_V_per_m2": -1.3, "asymmetry": 0.63, "isotope": "17O", "quadrupole_coupling_size_MHz": 0.806, "highest_NQR_line_MHz": 0.227}}}, "structure": {"cell": {"a": 6.904, "c": 4.212}, "sites": [["Na", "1a", 0, 0, 0], ["U", "3g", 0.3596, 0, 0.5], ["O", "2d", "1/3", "2/3", 0.5], ["O", "3f", 0.3439, 0, 0], ["O", "3g", 0.7604, 0, 0.5]], "relaxed_in": "r²SCAN+U (U = 1 eV on uranium)", "starting_structure": "a calculated one from the Materials Project"}, "ground_state": {"method": "r²SCAN+U", "program": "dft", "energy_above_hull_meV_per_atom": 16, "magnetic_order": "antiferromagnetic"}, "notes_on_the_results": {"notes": ["In 10²¹ V/m², Vzz comes out as +40.0 (asymmetry 0.86) at U. That isn't given as a value, since the f shell may be partly filled, and this calculation can't be relied on for which of its orbitals are filled.", "Where the asymmetry is near 1, Vzz's sign and axis say little.", "The remaining notes are on the crystal's structure and ground state.", "Another structure of this formula, one built by analogy in space group Cmmm, lies 12 meV per atom below the crystal.", "The electrons with a U may settle in several states, and this is the lowest that a search found in this cell."]}, "run_times": {"this_property": ["r²SCAN+U single point with electric field gradients (24 atoms, 180 k-points, spin-polarised): 2.1 min on 16 vCPUs (Intel Xeon)."]}}